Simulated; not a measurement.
{"formula": "Sr(NO3)2", "space_group": "Pa-3", "property": "lattice thermal conductivity", "of": {"temperature_K": 600}, "method": {"name": "the phonons' Boltzmann equation with three-phonon, four-phonon and isotope scattering, and wave-like tunnelling between branches, on forces from r²SCAN", "program": "The DFT code, phono3py 4.13 and FourPhonon 1.3, with our own scripts for the force constants", "known_error": "In our tests near 300 K, some in PBEsol, crystals that were too anharmonic for this method or had imaginary modes came out at 0.3 to 4 times the measured value."}, "notes": ["Wavevectors q are in the reciprocal axes of the conventional cell.", "The remaining notes are on the crystal's structure and ground state.", "The gap in r²SCAN is typically 20 to 30% too narrow, by our tests."], "caution": "Some of these results are doubtful; see the notes after them.", "structure": {"cell": {"a": 7.767}, "sites": [["Sr", "4a", 0, 0, 0], ["N", "8c", 0.3412, 0.3412, 0.3412], ["O", "24d", 0.0273, 0.7296, 0.7806]], "relaxed_in": "r²SCAN", "starting_structure": "a measured one from the Crystallography Open Database"}, "values": {"conductivity_W_per_m_K": null}, "ground_state": {"method": "r²SCAN", "program": "dft", "energy_above_hull_meV_per_atom": 0, "magnetic_order": "none"}, "notes_on_the_results": {"notes": ["The conductivity isn't settled, since the calculation gives its phonons a mean width of 32.0% of their frequencies, counting none as over 100%, which is too wide for the method, whose limit is 8%. That width may be the method's error, since the crystal has stiff bonds, with phonons up to 1476 cm⁻¹, and where such bonds swing, as in a molecular ion, this method can overstate four-phonon scattering. Without four-phonon scattering, whose calculated rates are unsure once they are so high, the mean width would be 6.4%. The fitted force constants give no imaginary phonon.", "The solution itself came to 0.80 W/(m K), as a mean over directions. That and the figures below may be far off, and count as no values. In our tests, crystals that were too anharmonic mostly came out at 0.4 to 0.9 times their measured conductivities, but CuI at 4 times. The force constants were fitted to the forces in 40 randomly displaced supercells, with Born charges found by perturbation theory with r²SCAN.", "The heat capacity is 2.62 MJ/(m³ K). In displacements as large as classical thermal motion's, the cubic forces are 18% of the harmonic ones. The strongest bonds set that figure, which says little of a loosely held atom. Over all the modes, most of which carry little heat, the phonons' widths are on average 32.0% of their frequencies, and would be 6.4% without four-phonon scattering. Four-phonon collisions make 50% of the scattering of those that carry the heat.", "Half of the heat is carried by phonons below 40 cm⁻¹, and nine tenths below 108, in a spectrum that reaches 1476 and whose widest gap runs from 221 to 738. Half is carried by free paths of over 1.3 nm, in modes that hold 0.85% of the heat capacity. Half is carried by phonons that are faster than 2.2 km/s, and half by those that live longer than 0.60 ps. These medians follow whichever modes still carry the heat, so more scattering can raise them.", "By frequency, 49% of the heat is carried below 40 cm⁻¹, and from there, in steps of 20 cm⁻¹, the shares are 18, 15, 6, 4, 3 and 2%, with 3% above 160. By branch, counted from the lowest at each wavevector, the first 6 carry 20, 25, 18, 4, 3 and 5%, and the other 102 together 26%.", "These are the 8 modes with the largest shares of the heat on this mesh of 125 wavevectors, each with its number of equivalent wavevectors, its frequency, speed and lifetime, and their joint share: branch 3 at q = (1/5, 0, 0), ×6, 34 cm⁻¹, 3.9 km/s, 1.4 ps, 11.3%; branch 2 at q = (1/5, 0, 0), ×6, 22 cm⁻¹, 2.5 km/s, 3.2 ps, 10.5%; branch 1 at q = (1/5, 0, 0), ×6, 21 cm⁻¹, 2.3 km/s, 2.3 ps, 6.5%; branch 2 at q = (1/5, 1/5, 0), ×12, 30 cm⁻¹, 2.4 km/s, 1.3 ps, 6.5%; branch 3 at q = (1/5, 1/5, 0), ×12, 50 cm⁻¹, 3.2 km/s, 0.63 ps, 5.8%; branch 1 at q = (1/5, 1/5, 0), ×12, 20 cm⁻¹, 1.6 km/s, 1.4 ps, 3.2%; branch 1 at q = (2/5, 1/5, 1/5), ×24, 39 cm⁻¹, 2.0 km/s, 0.60 ps, 3.1%; branch 2 at q = (2/5, 1/5, 1/5), ×24, 40 cm⁻¹, 2.1 km/s, 0.35 ps, 2.2%. The modes nearest Γ also stand for the longer waves that the mesh misses, so their shares, and those of the lowest frequencies, depend on the mesh. The four-phonon rates are sampled at random, so the lifetime and share of a mode that is scattered mostly that way can be far off.", "It would be 28% higher without four-phonon scattering, the same with one isotope of each element, and the same by relaxation times. Tunnelling between modes gives 81% of it, or 0.65 W/(m K), which is left out of the shares of the heat above. Our own correction for the longest sound waves, which phono3py's mesh samples poorly, gives 4% of the conductivity. In grains of 100 nm, whose walls scatter every phonon, it is 0.80 W/(m K), or 100% as much. Of the heat in those grains, tunnelling aside, half is carried below 40 cm⁻¹ and nine tenths below 110, and the lowest three branches carry 62%. Tunnelling isn't calculated again for the mean values without four-phonon scattering, with one isotope of each element and in grains, but is held at 0.65 W/(m K).", "By the fitted force constants, the lowest optical mode at Γ is 63 cm⁻¹, with 49% of its kinetic energy on O and 41% on Sr; and the lowest mode of the waves that double the cell, at R, is 35 cm⁻¹, with 51% of its kinetic energy on O, 37% on Sr and 12% on N. Under 40 cm⁻¹ the fit can be off by tens of cm⁻¹, and can hide a weak instability.", "At 600 K its phonons are strongly damped. Heat then also shifts their frequencies, which is left out, and can change the value by a third or more. The widths and the four-phonon share may be too high, and the conductivity too low, since the crystal has stiff bonds, with phonons up to 1476 cm⁻¹, and where such bonds swing, as in a molecular ion, this method can overstate four-phonon scattering.", "A separate calculation of its harmonic spectrum, by frozen waves, found no imaginary mode at its own wavevectors."]}, "run_times": {"this_property": ["Drawing of randomly displaced supercells: 2 s on 4 vCPUs (Intel Xeon).", "r²SCAN single point, 44 runs: from 11 s (108 atoms, 4 k-points) to 42 s (180 atoms, 4 k-points) on 16 vCPUs (AMD EPYC), summing to 15 min.", "r²SCAN DFPT permittivity and Born charges with their ground state (36 atoms, 3×3×3 k-mesh, further k-points of its own for the field's response): 16 s on 16 vCPUs (AMD EPYC).", "phono3py and FourPhonon, phonon Boltzmann transport with three-phonon scattering and randomly sampled four-phonon processes, after a fit of force constants to given forces (36 atoms, 125 three-phonon q-points): 1.8 min on 16 vCPUs (Intel Xeon).", "Together these used 4.6 vCPU-hours."]}}